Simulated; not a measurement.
{"formula": "Ca3Al2Sb4", "space_group": "Pnnm", "property": "effective masses", "method": {"name": "r²SCAN+rVV10 without spin–orbit coupling or phonons, as the bare bands' conductivity masses, averaged over each edge's carriers at 300 K", "program": "The DFT code and BoltzTraP2 26.3.1", "known_error": "In our tests against HSE06 with spin–orbit coupling, r²SCAN's mean masses were 8% off for the electrons of 12 semiconductors and 13% off for the holes of nine, which were mostly too light."}, "notes": ["A carrier's mass is the harmonic mean over directions.", "The distance to the next band is the least at one k-point, among the states within 0.1 eV of the edge.", "Spin–orbit coupling on its heavy atoms can change the masses markedly.", "The remaining notes are on the crystal's structure and ground state.", "The ground state's two gaps alone don't show whether spin–orbit coupling has inverted the bands.", "With spin–orbit coupling a gap in r²SCAN+rVV10 is usually too narrow, unless the bands are inverted, so it needn't be nearer the real one than the gap without."], "caution": "The crystal's structure or ground state is in some doubt; see the notes after the results.", "structure": {"cell": {"a": 6.927, "b": 16.822, "c": 4.467}, "sites": [["Ca", "2a", 0, 0, 0], ["Ca", "4g", 0.2746, 0.1964, 0], ["Al", "4g", 0.1366, 0.4138, 0], ["Sb", "4g", 0.2385, 0.833, 0], ["Sb", "4g", 0.2437, 0.5679, 0]], "relaxed_in": "r²SCAN+rVV10", "starting_structure": "a calculated one from the Alexandria database"}, "values": {"electron_mass_mₑ": 0.29, "electron_masses_by_direction_mₑ": {"along c": 0.12, "along b": 1.0, "along a": 1.4}, "electron_density_of_states_mass_mₑ": 0.53, "effective_density_of_conduction_states_at_300_K_per_cm3": 9.7e+18, "conduction_bottom_at": "Γ", "distance_to_the_next_conduction_band_eV": 0.05, "hole_mass_mₑ": 0.23, "hole_masses_by_direction_mₑ": {"along a": 0.11, "along b": 0.44, "along c": 0.52}, "hole_density_of_states_mass_mₑ": 0.27, "effective_density_of_valence_states_at_300_K_per_cm3": 3.5e+18, "valence_top_at": "Γ", "distance_to_the_next_valence_band_eV": 0.18}, "ground_state": {"method": "r²SCAN+rVV10", "program": "dft", "energy_above_hull_meV_per_atom": 4, "magnetic_order": "none"}, "notes_on_the_results": {"notes": ["The remaining notes are on the crystal's structure and ground state.", "Learned potentials relaxed some other structures of this formula and put them higher, and DFT didn't calculate them, so one may still be lower.", "In r²SCAN+rVV10, a gap as narrow as this crystal's is often half the real one, or less."]}, "run_times": {"this_property": ["r²SCAN+rVV10 single point with band energies, 6 runs (18 atoms, 48 k-points): from 18 s (bands at 27 k-points) to 46 s (bands at 145 k-points) on 16 vCPUs (AMD EPYC), summing to 3.1 min.", "BoltzTraP2, band interpolation and Boltzmann transport (18 atoms, 5 bands, 467 irreducible k-points): 7 s on 4 vCPUs (AMD EPYC).", "Together these used 51 vCPU-minutes."]}}